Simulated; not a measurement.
{"series": "infrared bands: dissociative adsorption, as the crystal changes (reaction: SiH₂Cl₂(g) → SiHCl₂* + H*; face: (110); cover of the other sites: H; site: two bonded surface atoms)", "what_changes": "the crystal", "about": "These values are gathered from the members' own records, and the series may have further members that aren't given here. A pair of members is compared in the methods that have both. The methods disagree on it if two put it in opposite orders, each by more than any stated margin, and it's otherwise too close to tell if one is within that margin. Signs are counted likewise. A percentage is null where the mean size is within the margin. Agreement between methods doesn't show that they're right.", "quantities": [{"quantity": "the harmonic wavenumber of the mean M–H stretch of MH, after the step, in cm⁻¹", "methods_and_checks": ["Plane-wave PAW DFT on slabs in VASP 6.6.1, with each method's force constants at its own minimum, for the atoms around the named group alone. In the quantity's name, M stands for an added group's central atom, A for one of the face's own atoms other than C, N, O or a chalcogen, and Hal for a halogen. A mean is over r²SCAN+rVV10's modes of that motion, by our code's assignment, whatever their phase or intensity, so neither it nor a highest mode need be where a member's band peaks. The other methods' modes are matched to those. Anharmonicity, which these values lack, lowers a stretch of H by about 4%, or more if it's hydrogen-bonded. Against 31 measured bands of groups on semiconductors, r²SCAN+rVV10's wavenumbers (with anharmonicity for stretches of H, and otherwise harmonic) are a median 0.6% off, or 12 cm⁻¹, with 12 too high. 30 are within 6%, and the worst is 7% off. Of 23 differences of 20 cm⁻¹ or more between like bands, 23 have the right sign, and their median error is 30%. That passed our marks, which were a median of 2.5%, nine in ten within 6%, four signs in five, and differences to 50%."], "members": [{"member": "Ge, at two bonded surface atoms (bare Ge and bare Ge)", "note": "Here it's the mean Si–H stretch of SiH on two Cl and Ge.", "r²SCAN+rVV10": 2243.0, "rev-vdW-DF2": 2166.0, "PBEsol": 2151.0}, {"member": "Si, at two bonded surface atoms (bare Si and bare Si)", "note": "Here it's the mean Si–H stretch of SiH on two Cl and Si.", "r²SCAN+rVV10": 2251.0, "rev-vdW-DF2": 2175.0, "PBEsol": 2165.0}], "agreement": {"margin": 10.0, "all methods": {"on_each_member's_sign": {"agree": 2, "disagree": 0}, "on_each_pair's_order": {"agree": 0, "disagree": 0, "too_close_to_tell": 1}}, "rev-vdW-DF2 against r²SCAN+rVV10": {"on_each_member's_sign": {"agree": 2, "disagree": 0}, "on_each_pair's_order": {"agree": 0, "disagree": 0, "too_close_to_tell": 1}, "mean_difference": -76.5, "mean_absolute_difference_as_percent_of_the_mean_size": 3.4, "mean_absolute_difference_in_changes_between_members_as_percent_of_their_mean_size": null}, "PBEsol against r²SCAN+rVV10": {"on_each_member's_sign": {"agree": 2, "disagree": 0}, "on_each_pair's_order": {"agree": 0, "disagree": 0, "too_close_to_tell": 1}, "mean_difference": -89.0, "mean_absolute_difference_as_percent_of_the_mean_size": 4.0, "mean_absolute_difference_in_changes_between_members_as_percent_of_their_mean_size": null}}}, {"quantity": "the harmonic wavenumber of the highest heavy-atom stretch of Hal on M, after the step, in cm⁻¹", "methods_and_checks": ["Plane-wave PAW DFT on slabs in VASP 6.6.1, with each method's force constants at its own minimum, for the atoms around the named group alone. In the quantity's name, M stands for an added group's central atom, A for one of the face's own atoms other than C, N, O or a chalcogen, and Hal for a halogen. A mean is over r²SCAN+rVV10's modes of that motion, by our code's assignment, whatever their phase or intensity, so neither it nor a highest mode need be where a member's band peaks. The other methods' modes are matched to those. Anharmonicity, which these values lack, lowers a stretch of H by about 4%, or more if it's hydrogen-bonded. Against 31 measured bands of groups on semiconductors, r²SCAN+rVV10's wavenumbers (with anharmonicity for stretches of H, and otherwise harmonic) are a median 0.6% off, or 12 cm⁻¹, with 12 too high. 30 are within 6%, and the worst is 7% off. Of 23 differences of 20 cm⁻¹ or more between like bands, 23 have the right sign, and their median error is 30%. That passed our marks, which were a median of 2.5%, nine in ten within 6%, four signs in five, and differences to 50%."], "members": [{"member": "Ge, at two bonded surface atoms (bare Ge and bare Ge)", "note": "Here it's the highest heavy-atom stretch of Cl on Si.", "r²SCAN+rVV10": 557.0, "rev-vdW-DF2": 530.0, "PBEsol": 546.0}, {"member": "Si, at two bonded surface atoms (bare Si and bare Si)", "note": "Here it's the highest heavy-atom stretch of Cl on Si.", "r²SCAN+rVV10": 554.0, "rev-vdW-DF2": 529.0, "PBEsol": 544.0}], "agreement": {"margin": 10.0, "all methods": {"on_each_member's_sign": {"agree": 2, "disagree": 0}, "on_each_pair's_order": {"agree": 0, "disagree": 0, "too_close_to_tell": 1}}, "rev-vdW-DF2 against r²SCAN+rVV10": {"on_each_member's_sign": {"agree": 2, "disagree": 0}, "on_each_pair's_order": {"agree": 0, "disagree": 0, "too_close_to_tell": 1}, "mean_difference": -26.0, "mean_absolute_difference_as_percent_of_the_mean_size": 4.7, "mean_absolute_difference_in_changes_between_members_as_percent_of_their_mean_size": null}, "PBEsol against r²SCAN+rVV10": {"on_each_member's_sign": {"agree": 2, "disagree": 0}, "on_each_pair's_order": {"agree": 0, "disagree": 0, "too_close_to_tell": 1}, "mean_difference": -10.5, "mean_absolute_difference_as_percent_of_the_mean_size": 1.9, "mean_absolute_difference_in_changes_between_members_as_percent_of_their_mean_size": null}}}]}